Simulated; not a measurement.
{"title": "AsH₃ forming from AsH₂ and a neighbouring AsH, on bare InAs(110) (after 3 HCl)", "sort": "an anion's removal by a neighbour's proton", "process": "chemical etching, by neutral molecules or atoms in a vacuum, with no ions, light or solvent", "equation": "*AsH₂ + *AsH → *As + AsH₃(g)", "notation": "A star marks an atom that is bound to the rest of the solid, a dot a dangling bond, and (g) one molecule or atom in the gas.", "surface": "bare InAs(110). The surface had already been through *In + *As + HCl(g) → *In–Cl + *As–H. Then came *In + *AsH + HCl(g) → *In–Cl + *AsH–H. Then came *In + *As + HCl(g) → *In–Cl + *As–H. Each earlier step gave the lowest such product that a search found, whatever its barrier. Their halogens were then tried in other places nearby, which gave a lower form. The search for paths began from the prepared form, but the energies count from one that was found later, and that r²SCAN+rVV10 puts 0.29 eV lower (with In49–Cl63 formed, and In49–As55 parted).", "series": [{"series": "An anion takes a neighbour's proton and leaves (the earlier steps: 3 × HCl)", "what_changes": "the surface and its site", "here": "bare InAs(110); AsH₂"}], "method": {"slab": "The slab was cut from the bulk crystal, with 5 atomic layers and a bare, relaxed back. The lowest 2 are held. For this record DFT relaxed all but the 24 held atoms of the slab's 66 (In₃₀As₃₀H₃Cl₃), in a periodic cell of 12.90 by 12.16 Å at 90° (1.57 nm²) that is 25 Å high.", "dft": "Plane-wave PAW DFT, with a cutoff of 510 eV (around which the plane waves fade out), a 2×2 mesh of k-points shifted from Γ by 0.5 and 0.5 of a step, Gaussian smearing of 0.01 eV and a dipole correction. Each gas is one molecule in a box, at the same cutoff. Structures were converged on r²SCAN+rVV10's own forces, to 0.03 eV/Å unless a doubt says otherwise, by our optimiser, in which a learned potential only chooses the next point. Each energy is then a single point with a search for lower electronic states, magnetic ones included. The values in HSE06-D3(BJ), rev-vdW-DF2, RPBE and ωB97M-V are such single points on r²SCAN+rVV10's structures, and not those methods' own minima or saddles. RPBE has no dispersion term, so can put a state that dispersion binds, as it does a large adsorbed molecule, far too high.", "search": "Paths were searched with the potential PET-MAD (PET-MAD-S 1.6, learned from r²SCAN without spin), with D3(BJ) added. From 1 choice of reacting atoms it relaxed 95 poses with the bonds half made, tried to climb from 1 of them to saddles, and drove the bonds from 10 other starts, and found 11 paths, repeats included. 2 of the lowest paths were then tried in DFT. The record gives the lowest, preferring those without side reactions. Each saddle has a negative curvature in DFT, and was followed down on both sides. A lower path, or another reaction altogether, may exist. Beside those counts, a second search from 21 new starts, with another learned potential, offered DFT one further path. The lowest product was also sought by a second search, from new starts. DFT also relaxed another form of the surface before the step, which this case's own runs had met.", "zero_point_terms": "They are harmonic, from the vibrations of 16 atoms at and around the reacting bonds, with all the others held."}, "known_errors": ["This sort of step hasn't been checked against measurements. Where 17 saddles from the same search were set against experiments, mostly for small molecules on silicon and metals, r²SCAN+rVV10's energy from the gas was off by 0.38 eV on average (70% of their mean size), and too low in 16.", "In a random 44 steps with a whole barrier, a harder search from another seed moved that by a mean 0.04 eV (3%), and lowered no highest saddle by over 0.05 eV, but in two it found only a barrier 0.3 or 0.5 eV (5 or 48%) higher. Of eight with a partial or stray path, it lowered one by 1.05 eV (75% of those barriers' mean). Of 11 with no barrier, it gave a saddle in one. ", "Energies are electronic ones, extrapolated to no smearing, with no zero-point, thermal or entropy terms and no spin–orbit coupling. They hold for this slab and coverage, and the slab's size wasn't varied for this case.", "A surface that earlier steps prepared may not be in its lowest form. "], "reacting_bonds": {"mechanism_searched": "A proton moves from AsH to AsH₂, which leaves as AsH₃.", "site_and_mechanism": "directly", "bonds_to_form": ["As55–H66"], "bonds_to_break": ["As56–H66"], "bonds_free_to_break_or_stay": ["As55–In49", "As55–In51"]}, "outcome": "One saddle was found on the path. The step's largest rise is from the surface before the step to the products apart.", "values": [{"quantity": "barrier", "definition": "The energy of the saddle less that of the surface before the step.", "eV": {"r²SCAN+rVV10": 0.5, "HSE06-D3(BJ)": 0.52, "rev-vdW-DF2": 0.48, "RPBE": 0.59, "ωB97M-V": 0.83}, "agreement": "The slab's 4 methods with dispersion span 0.35 eV, or 70% of r²SCAN+rVV10's value.", "zero_point_term_to_add_eV": {"r²SCAN+rVV10": -0.07}}, {"quantity": "reverse barrier", "definition": "The energy of the saddle less that of the path's end.", "eV": {"r²SCAN+rVV10": 0.21, "HSE06-D3(BJ)": 0.22, "rev-vdW-DF2": 0.2, "RPBE": 0.26, "ωB97M-V": 0.49}, "agreement": "The slab's 4 methods with dispersion span 0.29 eV, or 138% of r²SCAN+rVV10's value.", "zero_point_term_to_add_eV": {"r²SCAN+rVV10": -0.11}}, {"quantity": "largest rise", "definition": "Each method's own largest rise from one state to a later one, between the reactants and the products, among the states that it calculated. In r²SCAN+rVV10 it's from the surface before the step to the products apart. In r²SCAN+rVV10 its surface after the step lies 0.34 eV above the lowest product found, so a better way to the gas may need up to that much less.", "eV": {"r²SCAN+rVV10": 1.24, "HSE06-D3(BJ)": 1.41, "rev-vdW-DF2": 1.02, "RPBE": 0.59, "ωB97M-V": 1.32}, "agreement": "The slab's 4 methods with dispersion span 0.39 eV, or 31% of r²SCAN+rVV10's value.", "zero_point_term_to_add_eV": {"r²SCAN+rVV10": -0.03}}, {"quantity": "reaction energy", "definition": "The energy of the products apart less that of the surface before the step. It's negative where the step releases energy. The surface after was relaxed from this path's end, and may not be in its lowest form.", "eV": {"r²SCAN+rVV10": 1.24, "HSE06-D3(BJ)": 1.41, "rev-vdW-DF2": 1.02, "RPBE": 0.59, "ωB97M-V": 1.32}, "agreement": "The slab's 4 methods with dispersion agree on the sign, and span 0.39 eV, or 31% of r²SCAN+rVV10's value. RPBE, without dispersion, has the same sign as r²SCAN+rVV10.", "zero_point_term_to_add_eV": {"r²SCAN+rVV10": -0.03}}, {"quantity": "reaction energy to the lowest product found", "definition": "The same equation's energy, to the lowest product of a separate search over sites and conformers, which a learned potential proposed and DFT relaxed. No path to that product was calculated. This case's series take this value. Its route or site: directly. In it In49 is bonded to Cl63, As59, As43 and Cl61; In51 is bonded to Cl65, As57, As45 and Cl61; As56 is bonded to In50, In52 and In39. The lowest product also has In40–Cl61, In51–Cl61 and In51–Cl65 formed, and In40–Cl63, In51–Cl63 and In52–Cl65 parted, which its energy includes.", "eV": {"r²SCAN+rVV10": 0.9, "HSE06-D3(BJ)": 1.07, "rev-vdW-DF2": 0.75, "RPBE": 0.33, "ωB97M-V": 0.94}, "agreement": "The slab's 4 methods with dispersion agree on the sign, and span 0.32 eV, or 36% of r²SCAN+rVV10's value. RPBE, without dispersion, has the same sign as r²SCAN+rVV10."}, {"quantity": "reaction energy before anything leaves", "definition": "The energy of the path's end less that of the surface before the step.", "eV": {"r²SCAN+rVV10": 0.29, "HSE06-D3(BJ)": 0.31, "rev-vdW-DF2": 0.29, "RPBE": 0.33, "ωB97M-V": 0.34}, "agreement": "The slab's 4 methods with dispersion agree on the sign, and span 0.05 eV, or 17% of r²SCAN+rVV10's value. RPBE, without dispersion, has the same sign as r²SCAN+rVV10.", "zero_point_term_to_add_eV": {"r²SCAN+rVV10": 0.03}}, {"quantity": "desorption energy of what leaves", "definition": "The energy of the products apart less that of the path's end. It includes the surface's relaxation afterwards, and no barrier to it was searched for. In r²SCAN+rVV10 its surface after the step lies 0.34 eV above the lowest product found, so a better way to the gas may need up to that much less.", "eV": {"r²SCAN+rVV10": 0.95, "HSE06-D3(BJ)": 1.11, "rev-vdW-DF2": 0.74, "RPBE": 0.26, "ωB97M-V": 0.98}, "agreement": "The slab's 4 methods with dispersion agree on the sign, and span 0.37 eV, or 39% of r²SCAN+rVV10's value. RPBE, without dispersion, has the same sign as r²SCAN+rVV10.", "zero_point_term_to_add_eV": {"r²SCAN+rVV10": -0.07}}], "rate_constants": {"about": "log₁₀ of rates in s⁻¹ over one saddle at one site, by harmonic transition-state theory. Each takes its method's energies, and r²SCAN+rVV10's quantum vibrations of the atoms that the zero-point terms cover, with those under 50 cm⁻¹ raised to that. The spread is that of the methods with dispersion. It isn't the whole error, since tunnelling, other paths, anharmonic motion and the other atoms' entropy are left out. None is given where a barrier is too low for the theory, or from a molecule that the method binds by under 3kT. They haven't been checked against measurements, and aren't rates of growth or etching.", "tables": [{"of": "From the surface before the step over the saddle. The products lie above this saddle, so the whole step can be far slower.", "rates": [{"celsius": 25, "log10_per_second": {"r²SCAN+rVV10": 4.9, "HSE06-D3(BJ)": 4.5, "rev-vdW-DF2": 5.2, "RPBE": 3.4, "ωB97M-V": -0.6}, "spread_in_decades": 5.8}, {"celsius": 250, "log10_per_second": {"r²SCAN+rVV10": 8.1, "HSE06-D3(BJ)": 7.9, "rev-vdW-DF2": 8.3, "RPBE": 7.2, "ωB97M-V": 5.0}, "spread_in_decades": 3.3}, {"celsius": 600, "log10_per_second": {"r²SCAN+rVV10": 9.8, "HSE06-D3(BJ)": 9.7, "rev-vdW-DF2": 9.9, "RPBE": 9.3, "ωB97M-V": 7.9}, "spread_in_decades": 2.0}]}, {"of": "Backwards from the path's end over the saddle.", "rates": [{"celsius": 25, "log10_per_second": {"r²SCAN+rVV10": 10.4, "HSE06-D3(BJ)": 10.2, "rev-vdW-DF2": 10.6, "RPBE": 9.5, "ωB97M-V": 5.7}, "spread_in_decades": 4.9}, {"celsius": 250, "log10_per_second": {"r²SCAN+rVV10": 11.2, "HSE06-D3(BJ)": 11.1, "rev-vdW-DF2": 11.3, "RPBE": 10.7, "ωB97M-V": 8.5}, "spread_in_decades": 2.8}, {"celsius": 600, "log10_per_second": {"r²SCAN+rVV10": 11.7, "HSE06-D3(BJ)": 11.6, "rev-vdW-DF2": 11.7, "RPBE": null, "ωB97M-V": 10.1}, "spread_in_decades": 1.6}]}]}, "states": {"about": "All of these are r²SCAN+rVV10's, unless a key names another method. An atom's number is its place in the cell, and a bonded neighbour is any atom within about 1.3 times the sum of the covalent radii, which at a saddle can be a mere contact. Energies count from the surface before the step, with any arriving gas far away. An imaginary wavenumber is from DFT's curvature along a direction that the optimiser's model gave, so its size is a lower limit. Stiff vibrations are the harmonic ones above 1300 cm⁻¹, of the atoms around the reacting bonds alone. A slab's gap and edges are those of the whole thin slab at its k-points, surface states and underside included, so they aren't the material's own. Those points omit Γ, so they can overstate even the slab's gap, and serve only to compare states. Where a molecule has no bound empty level, its LUMO is a state of its box. The dipole is the whole cell's, and is positive where its positive end is on top.", "in_order": [{"state": "the surface before the step", "is": "a minimum", "energy_eV": 0.0, "lengths_Å": {"As55–H66": 3.19, "As56–H66": 1.51, "As55–In49": 5.1, "As55–In51": 2.61}, "stiff_vibrations_per_cm": [2138, 2179, 2210], "bonded_neighbours_Å": {"In49": "Cl61 2.38, Cl63 2.80, As59 2.59, As43 2.60", "In51": "As55 2.61, As57 2.62, As45 2.65, Cl63 2.94", "As55": "H64 1.52, H62 1.53, In51 2.61", "As56": "H66 1.51, In50 2.62, In39 2.65, In52 2.71", "H66": "As56 1.51"}, "bader_charges_e": {"In49": 1.08, "In51": 0.84, "As55": 0.32, "As56": -0.35, "H66": -0.16}, "gap_eV": {"r²SCAN+rVV10": 1.78, "HSE06-D3(BJ)": 2.11}, "band_edges_from_the_vacuum_eV": {"r²SCAN+rVV10": {"highest_filled": -6.03, "lowest_empty": -4.26}, "HSE06-D3(BJ)": {"highest_filled": -6.22, "lowest_empty": -4.11}}, "dipole_e_Å": -0.55}, {"state": "the path's start", "is": "a minimum", "energy_eV": 0.0, "lengths_Å": {"As55–H66": 3.22, "As56–H66": 1.51, "As55–In49": 5.11, "As55–In51": 2.61}}, {"state": "the saddle", "is": "a saddle", "energy_eV": 0.5, "lengths_Å": {"As55–H66": 1.79, "As56–H66": 1.81, "As55–In49": 4.75, "As55–In51": 2.67}, "angles_deg": {"As56–H66–As55": 159, "In49–As55–H66": 73, "In51–As55–H66": 118}, "imaginary_wavenumber_per_cm": 562, "stiff_vibrations_per_cm": [2207, 2241], "bonded_neighbours_Å": {"In49": "Cl61 2.38, Cl63 2.89, As59 2.58, As43 2.59", "In51": "As57 2.60, As45 2.62, As55 2.67, Cl63 2.78", "As55": "H64 1.50, H62 1.51, H66 1.79, In51 2.67", "As56": "H66 1.81, In50 2.61, In39 2.63, In52 2.66", "H66": "As55 1.79, As56 1.81"}, "bader_charges_e": {"In49": 1.06, "In51": 0.89, "As55": 0.39, "As56": -0.63, "H66": 0.04}, "gap_eV": {"r²SCAN+rVV10": 1.75, "HSE06-D3(BJ)": 2.08}, "dipole_e_Å": -0.37}, {"state": "the path's end", "is": "a minimum", "energy_eV": 0.29, "lengths_Å": {"As55–H66": 1.5, "As56–H66": 2.77, "As55–In49": 5.02, "As55–In51": 2.78}, "stiff_vibrations_per_cm": [2201, 2261, 2291], "bonded_neighbours_Å": {"In49": "Cl61 2.39, Cl63 2.96, As59 2.58, As43 2.59", "In51": "As57 2.57, As45 2.58, As55 2.78, Cl63 2.70", "As55": "H64 1.50, H66 1.50, H62 1.50, In51 2.78", "As56": "In50 2.58, In39 2.61, In52 2.64", "H66": "As55 1.50"}, "bader_charges_e": {"In49": 1.05, "In51": 0.91, "As55": 0.71, "As56": -0.67, "H66": -0.15}, "gap_eV": {"r²SCAN+rVV10": 1.73, "HSE06-D3(BJ)": 2.06}, "dipole_e_Å": -0.21}, {"state": "the surface after the step", "is": "a minimum", "bonded_neighbours_Å": {"In49": "Cl61 2.36, Cl63 3.04, As59 2.59, As43 2.59", "In51": "As57 2.54, As45 2.55, Cl63 2.66", "As56": "In50 2.58, In39 2.60, In52 2.64"}, "bader_charges_e": {"In49": 1.06, "In51": 0.87, "As56": -0.6}, "gap_eV": {"r²SCAN+rVV10": 1.62, "HSE06-D3(BJ)": 1.98}, "band_edges_from_the_vacuum_eV": {"r²SCAN+rVV10": {"highest_filled": -6.06, "lowest_empty": -4.45}, "HSE06-D3(BJ)": {"highest_filled": -6.25, "lowest_empty": -4.27}}, "dipole_e_Å": -0.64}, {"state": "the leaving gas", "is": "a molecule of AsH₃", "lengths_Å": {"As55–H66": 1.52}, "stiff_vibrations_per_cm": [2190, 2204, 2204], "bonded_neighbours_Å": {"As55": "H66 1.52, H64 1.52, H62 1.52", "H66": "As55 1.52"}, "bader_charges_e": {"As55": 0.75, "H66": -0.25}, "homo_lumo_gap_eV": {"r²SCAN+rVV10": 6.79, "HSE06-D3(BJ)": 6.84}}]}, "structures": {"about": "Positions in Å of the reacting groups and the atoms that hold them, with the vacuum along +z. The minima and saddles are r²SCAN+rVV10's. The slab is periodic in its plane, so two bonded atoms may be printed a cell apart.", "the path's start": "In39 6.50 -3.00 12.70; As43 4.30 -1.55 12.66; As45 8.63 -1.48 12.74; In49 4.02 0.03 14.70; In50 4.11 -5.72 14.42; In51 8.92 -0.07 14.97; In52 8.83 -6.04 14.88; As55 8.28 -1.49 17.07; As56 6.49 -4.69 14.73; As57 10.77 1.78 15.17; As59 2.15 1.76 15.16; Cl61 4.78 -1.23 16.57; H62 9.73 -1.30 17.53; Cl63 6.44 1.42 14.51; H64 7.85 -0.22 17.79; H66 6.31 -3.75 15.89", "the saddle": "In39 6.51 -3.10 12.77; As43 4.33 -1.58 12.65; As45 8.62 -1.53 12.67; In49 3.93 0.00 14.67; In50 4.23 -5.62 14.50; In51 8.86 0.04 14.76; In52 8.71 -5.97 14.83; As55 7.94 -1.66 16.61; As56 6.52 -4.48 15.01; As57 10.74 1.77 15.19; As59 2.11 1.77 15.15; Cl61 4.61 -1.18 16.63; H62 9.25 -2.22 17.10; Cl63 6.45 1.41 14.50; H64 7.52 -0.97 17.87; H66 7.00 -3.08 16.06", "the path's end": "In39 6.45 -3.16 12.87; As43 4.32 -1.58 12.66; As45 8.58 -1.59 12.65; In49 3.96 -0.01 14.69; In50 4.31 -5.63 14.49; In51 8.91 0.14 14.53; In52 8.59 -5.93 14.83; As55 8.31 -1.19 16.89; As56 6.46 -4.39 15.17; As57 10.78 1.80 15.16; As59 2.13 1.75 15.16; Cl61 4.88 -0.99 16.66; H62 9.57 -1.64 17.58; Cl63 6.54 1.43 14.46; H64 7.66 -0.47 18.03; H66 7.54 -2.48 16.87"}, "run_times": ["search for the lowest product with the learned potential PET-MAD and D3(BJ), 4 runs (62 to 66 atoms): 106 to 181 s each on 16 vCPUs (AMD EPYC, Intel Xeon).", "r²SCAN+rVV10 relaxation, with the learned potential PET-MAD choosing the steps, 18 runs (60 to 66 atoms): 64 to 227 s each on 16 vCPUs (AMD EPYC, Intel Xeon).", "r²SCAN+rVV10 single point, with a search for lower electronic states, 22 runs (60 to 66 atoms): 97 to 926 s each on 16 vCPUs (AMD EPYC, Intel Xeon, Intel Xeon 6975P-C, Intel Xeon Platinum 8488C).", "r²SCAN+rVV10 relaxation of a molecule in the DFT code, with the learned potential PET-MAD choosing the steps, 3 runs (2 to 4 atoms): 11 to 37 s each on 8 vCPUs (AMD EPYC, Intel Xeon).", "r²SCAN+rVV10 single point of a molecule in the DFT code, with a search for lower electronic states, 3 runs (2 to 4 atoms): 14 to 47 s each on 8 vCPUs (AMD EPYC, AMD EPYC 9755, Intel Xeon).", "relaxations with the learned potential PET-MAD and D3(BJ), 3 runs (62 to 66 atoms): 60 to 221 s each on 8 vCPUs (Intel Xeon).", "search for the step's paths with the learned potential PET-MAD and D3(BJ) (66 atoms): 614 s on 16 vCPUs (Intel Xeon).", "starts for a second search with the learned potential PET-MAD and D3(BJ) (66 atoms): 141 s on 8 vCPUs (Intel Xeon).", "searches for saddles and their ends with a learned potential, and not DFT (66 atoms): 72 s on one shared H100.", "single points on a second search's paths with the learned potential PET-MAD and D3(BJ) (66 atoms): 33 s on 4 vCPUs (AMD EPYC).", "r²SCAN+rVV10 search for saddles and their ends in the DFT code, with the learned potential PET-MAD choosing the steps (66 atoms): 1,271 s on 16 vCPUs (AMD EPYC).", "first guesses at the step's saddles with the learned potential PET-MAD and D3(BJ) (66 atoms): 231 s on 16 vCPUs (AMD EPYC).", "relaxations with a learned potential, and not DFT (62 atoms): 9 s on one shared H100.", "checks of the proposed structures with the learned potential PET-MAD and D3(BJ) (66 atoms): 52 s on 8 vCPUs (AMD EPYC).", "rev-vdW-DF2 single point, with a search for lower electronic states, 2 runs (62 to 66 atoms): 69 to 84 s each on 16 vCPUs (AMD EPYC).", "RPBE single point, with a search for lower electronic states, 2 runs (62 to 66 atoms): 60 to 91 s each on 16 vCPUs (AMD EPYC).", "HSE06-D3(BJ) single point, with a search for lower electronic states, 2 runs (62 to 66 atoms): 25 to 33 s each on one H100.", "ωB97M-V single point, with a search for lower electronic states, 2 runs (62 to 66 atoms): 66 to 70 s each on one H100.", "rev-vdW-DF2 single point of a molecule in the DFT code, with a search for lower electronic states (4 atoms): 13 s on 8 vCPUs (Intel Xeon).", "RPBE single point of a molecule in the DFT code, with a search for lower electronic states (4 atoms): 8 s on 8 vCPUs (Intel Xeon).", "HSE06-D3(BJ) single point of a molecule in the DFT code, with a search for lower electronic states (4 atoms): 15 s on 8 vCPUs (Intel Xeon).", "ωB97M-V single point of a molecule in the DFT code, with a search for lower electronic states (4 atoms): 54 s on 8 vCPUs (Intel Xeon).", "rev-vdW-DF2 single points on 3 structures in the DFT code, with a search for lower electronic states (66 atoms): 175 s on 16 vCPUs (AMD EPYC).", "RPBE single points on 3 structures in the DFT code, with a search for lower electronic states (66 atoms): 323 s on 16 vCPUs (AMD EPYC).", "HSE06-D3(BJ) single points on 3 structures in the DFT code, with a search for lower electronic states (66 atoms): 67 s on one H100.", "ωB97M-V single points on 3 structures in the DFT code, with a search for lower electronic states (66 atoms): 211 s on one H100.", "r²SCAN+rVV10 force constants by finite differences in the DFT code, 4 runs (62 to 66 atoms): 1,003 to 1,404 s each on 16 vCPUs (AMD EPYC).", "r²SCAN+rVV10 force constants by finite differences in the DFT code (4 atoms): 98 s on 8 vCPUs (Intel Xeon)."]}